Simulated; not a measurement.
{"formula": "Ca4ZrTi3Si4O20", "space_group": "P-1", "property": "orbital make-up of the electronic states", "method": {"name": "r²SCAN, with Löwdin's projections of the states", "program": "our DFT code", "known_error": "In our tests on 61 crystals, our DFT code and VASP agreed within 0.05 eV on a centre and 1 point on a share nine times in ten, but another choice of orbitals often changes a share by 10 to 60% of itself, and typically moves a centre by 0.1 eV, or by 0.3 for an early metal's d and 0.7 for a metal's p."}, "notes": ["Our DFT code projects the states on free atoms' orbitals, made orthogonal by Löwdin's method, and our own script averages over energy, so counts and shares are approximate.", "A shell's centre is the mean energy of the middle 80% of its filled states, over all its element's atoms, and its marks are the means around their 10% and 90% points. Its count includes its share of the bonds, so a formally empty shell has one too.", "What a shell has below the lowest energy that is counted, as in the 2s bands of N, O and F, is left out, so its count can be short.", "Energies are from the valence-band top, and states are counted down to −12 eV. A shell may have gaps between its marks, so its centre is a mean and needn't be a level. Weight in a distant band can pull a mark far out, and the centre too.", "The shares of the highest filled and the lowest empty state are means over any states that are degenerate with them. Those within 0.3 eV can differ, since a flatter band nearby can outweigh that state.", "The rest of the states lies in shells that aren't named, such as most elements' outer s, or in no orbital, as between the atoms. Most metals' empty p shells aren't projected on, so their neighbours' counts and shares take in part of that weight.", "The empty d shell of Ca is projected on for the shares, and not for the counts.", "The d shell of Ca is wide enough to take in part of the neighbours' states, so its weight in the filled states can be too high.", "The remaining notes are on the crystal's structure and ground state.", "In a wide-gap oxide of Ti, V, Nb, Ta, Mo or W, the gap in r²SCAN is typically 0 to 15% below the measured edge of absorption, by our tests."], "structure": {"cell": {"a": 6.609, "b": 7.12, "c": 8.766, "alpha": 89.46, "beta": 89.23, "gamma": 66.4}, "sites": [["Ca", "2i", 0.0056, 0.2735, 0.6652], ["Ca", "2i", 0.495, 0.2607, 0.1722], ["Zr", "1a", 0, 0, 0], ["Ti", "1c", 0, 0.5, 0], ["Ti", "1f", 0.5, 0, 0.5], ["Ti", "1h", 0.5, 0.5, 0.5], ["Si", "2i", 0, 0.7507, 0.6779], ["Si", "2i", 0.4946, 0.2544, 0.8166], ["O", "2i", -0.0014, 0.7376, 0.0817], ["O", "2i", 0.1067, 0.372, 0.2097], ["O", "2i", 0.1057, 0.8802, 0.7779], ["O", "2i", 0.1839, 0.5814, 0.5669], ["O", "2i", 0.1852, 0.0987, 0.4392], ["O", "2i", 0.311, 0.4192, 0.9297], ["O", "2i", 0.3302, 0.901, 0.0636], ["O", "2i", 0.4007, 0.1194, 0.7102], ["O", "2i", 0.3978, 0.6167, 0.29], ["O", "2i", 0.4947, 0.7504, 0.5685]], "relaxed_in": "r²SCAN", "starting_structure": "a calculated one from the Materials Project"}, "values": {"filled_shells": {"Zr 4d": {"electrons_per_atom": 1.7, "centre_eV": -3.12, "lower_mark_eV": -5.0, "upper_mark_eV": -1.1}, "Ti 3d": {"electrons_per_atom": 1.9, "centre_eV": -2.97, "lower_mark_eV": -4.8, "upper_mark_eV": -1.0}, "Si 3p": {"electrons_per_atom": 0.9, "centre_eV": -3.97, "lower_mark_eV": -4.6, "upper_mark_eV": -2.0}, "O 2p": {"electrons_per_atom": 5.1, "centre_eV": -2.21, "lower_mark_eV": -4.7, "upper_mark_eV": -0.5}}, "shares_within_0.3_eV_of_the_valence_band_top_percent": {"O 2p": 94, "Ti 3d": 2, "Ca 3d": 1, "the rest": 2}, "shares_within_0.3_eV_of_the_conduction_band_bottom_percent": {"Ti 3d": 87, "O 2p": 9, "Si 3p": 1, "Ca 3d": 1, "the rest": 2}, "shares_of_the_highest_filled_state_percent": {"O 2p": 96, "Ti 3d": 1, "Ca 3d": 1, "the rest": 2}, "shares_of_the_lowest_empty_state_percent": {"Ti 3d": 89, "O 2p": 7, "Ca 3d": 1, "the rest": 3}}, "ground_state": {"method": "r²SCAN", "program": "our DFT code", "energy_above_hull_meV_per_atom": 10, "magnetic_order": "none"}, "run_times": {"this_property": ["Our DFT code, r²SCAN single point with density of states, 2 runs (32 atoms, 48 k-points, 567-point k-mesh for the density of states): 1.8 to 1.9 min each on 16 vCPUs (AMD EPYC).", "Of these, the runs added for the analysis of the shells (methods run: r²SCAN) used 29 vCPU-minutes.", "Of these, the runs added for the analysis of the band edges (methods run: r²SCAN) used 30 vCPU-minutes.", "A calculation may also rest on runs that weren't added for it."]}}